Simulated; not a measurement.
{"material": "Pmmn TaNi₃(001) on P6₃/mmc Co(0001)", "family": "joints between two conductors", "design": {"substrate": "Co", "film": "TaNi3", "fit": 1}, "method": "One abrupt interface between two stoichiometric slabs in vacuum, at 0 K, with the film strained to the substrate. Indices are on the axes of each space group's standard setting. Each crystal was relaxed beforehand in r²SCAN+rVV10 in VASP. The learned potential PET-MAD ranked its faces and endings, and with D3 chose the arrangement, and but for magnetic metals and some other magnets set the film's thinning and inner displacements and each slab's far face, which DFT holds as they are. r²SCAN+rVV10 in our DFT code (PAW, 480 eV, dipole correction) relaxed up to 6 Å on each side of the interface, and the same atoms of each slab alone, for up to three pairs of endings. The values are those of the pair with the highest work of separation less the cost of its two cuts, which is the potential's less what the bare slabs gain in DFT.", "check_against_measurements": {"summary": "The works were compared with published values for 30 pairs. The 6 pairs of solid elements, whose values rest on estimated surface energies, were 0.27 J/m² off (root mean square), but the 24 of a metal on a carbide, nitride or boride, mostly measured as liquid drops and then raised by 28% (the median by which the solid metals' calculated surface energies exceed their liquids' measured surface tensions), were 1.3 J/m² too high on average, and their differences hardly beat predicting none (1.15 against 1.26 J/m²). The work functions of 41 faces, nearly all of elements, were 0.31 eV off, and 0.11 eV too low on average. Works between other compounds, and the distance, are unchecked. About a fifth of the library was added after this comparison: most of its magnets, ordered alloys and semimetals, every crystal of over 24 atoms, and those with Pr, Nd or a noble gas.", "properties": {"work of separation": {"bar": "missed, with an error in a change of 1.18 J/m², against a bar of 0.45 and 1.44 for predicting no change", "least_change_taken_as_resolved": "1.45 J/m²"}, "contact potential": {"bar": "missed, with an error in a change of 0.41 eV, against a bar of 0.30 and 0.82 for predicting no change", "least_change_taken_as_resolved": "0.45 eV"}}}, "warnings": ["Nothing tests how far the two crystals would react in time, or whether this interface could be grown. Other faces, endings or oxygen contents can give very different values."], "substrate": {"formula": "Co", "space_group": "P6_3/mmc", "lattice_lengths_A": [2.466, 2.466, 4.003], "face": "(0001)", "cells_in_the_ending": 1, "outer_planes_before_relaxing": "Co, Co at 2.0 Å", "bare_work_function_eV": 5.06}, "film": {"formula": "TaNi3", "space_group": "Pmmn", "lattice_lengths_A": [4.198, 5.043, 4.493], "face": "(001)", "cells_in_the_ending": 1, "outer_planes_before_relaxing": "Ni₂, TaNi at 0.8 Å, TaNi at 2.3 Å", "on_the_relaxed_bare_face": "each element's outermost atom lies at a depth of 0.0 Å for Ni and 0.9 Å for Ta", "note": "The lattice lengths are the unstrained crystal's, and the bare levels the strained film's.", "bare_work_function_eV": 4.98}, "fit": "1 cell of TaNi₃(001) on 4 of Co(0001), with [100] along [1-100], in 21.1 Å² and 48 atoms; the film is strained by +1.7% and −2.2% in the plane and +0.3% along its normal", "values": {"work_of_separation_J_per_m2": 4.66, "shortest_distance_across_A": 2.38, "contact_potential_eV": -0.09}, "standard_errors": {}, "definitions": {"work_of_separation_J_per_m2": "The energy to part the interface into two relaxed slabs, with the film still strained.", "shortest_distance_across_A": "The shortest distance between an atom of the substrate and one of the film.", "contact_potential_eV": "The film's work function less the substrate's, on the bare faces that join."}, "search": ["the learned potential PET-MAD, with D3's dispersion, relaxed 32 placings, and has a work of separation of 5.33 J/m² for this one", "Co ends, before relaxing and in one cell of its face, in Co, Co at 2.0 Å", "TaNi₃ ends, before relaxing and in one cell of its face, in Ni₂, TaNi at 0.8 Å, TaNi at 2.3 Å", "the potential has no spin, and was given Ni in place of Co", "in the search, ferromagnetic Co kept its bulk's structure throughout"], "other_endings": [], "bonding": "shortest distance across 2.38 Å (Ni–Co, the film's atom first); contacts within 1.17 times their covalent radii and 0.7 Å of both atoms' shortest: Ni–Co 42.7 per nm² at 2.38–2.79 Å, Ta–Co 14.2 per nm² at 2.83–3.04 Å", "structure": {"cell_A": [[0.0, 4.272, 0.0], [-4.933, 0.0, 0.0], [0.0, 0.0, 38.4]], "symbols": "Co Co Co Co Co Co Co Co Co Co Co Co Co Co Co Co Co Co Co Co Co Co Co Co Ni Ni Ni Ta Ta Ni Ni Ni Ni Ni Ni Ta Ta Ni Ni Ni Ni Ni Ni Ta Ta Ni Ni Ni", "substrate_atoms": 24, "positions_from_the_learned_potential_A": [[-2.47, 1.42, 7.37], [-1.23, 0.71, 9.38], [-2.47, 1.42, 11.38], [-1.23, 0.71, 13.38], [-2.47, 1.42, 15.38], [-1.23, 0.71, 17.38], [-3.7, 3.56, 7.37], [-2.47, 2.85, 9.38], [-3.7, 3.56, 11.38], [-2.47, 2.85, 13.38], [-3.7, 3.56, 15.38], [-2.47, 2.85, 17.38], [-0.0, 1.42, 7.37], [-3.7, 0.71, 9.38], [-0.0, 1.42, 11.38], [-3.7, 0.71, 13.38], [-0.0, 1.42, 15.38], [-3.7, 0.71, 17.38], [-1.23, 3.56, 7.37], [-0.0, 2.85, 9.38], [-1.23, 3.56, 11.38], [-0.0, 2.85, 13.38], [-1.23, 3.56, 15.38], [-0.0, 2.85, 17.38], [-3.68, 0.01, 31.03], [-1.25, 0.01, 31.03], [-2.46, 2.15, 30.37], [-4.93, 2.14, 30.22], [-2.46, 0.01, 28.89], [-4.93, 0.01, 28.71], [-3.7, 2.15, 28.03], [-1.23, 2.15, 28.03], [-3.7, 0.01, 26.6], [-1.23, 0.01, 26.6], [-2.47, 2.15, 25.87], [-4.93, 2.15, 25.74], [-2.46, 0.01, 24.39], [-4.93, 0.01, 24.25], [-3.68, 2.15, 23.56], [-1.25, 2.15, 23.55], [-3.68, 0.01, 22.08], [-1.24, 0.02, 22.08], [-2.46, 2.14, 21.41], [-4.93, 2.16, 21.36], [-2.47, 0.01, 19.77], [-4.93, 0.02, 19.61], [-3.71, 2.14, 19.25], [-1.22, 2.15, 19.25]], "relaxed_positions_A": [[-2.47, 1.42, 7.37], [-1.23, 0.71, 9.38], [-2.47, 1.42, 11.38], [-1.23, 0.7, 13.34], [-2.47, 1.38, 15.41], [-1.22, 0.66, 17.43], [-3.7, 3.56, 7.37], [-2.47, 2.85, 9.38], [-3.7, 3.56, 11.38], [-2.47, 2.83, 13.34], [-3.7, 3.54, 15.37], [-2.47, 2.83, 17.27], [0.0, 1.42, 7.37], [-3.7, 0.71, 9.38], [0.0, 1.42, 11.38], [-3.7, 0.7, 13.34], [0.0, 1.39, 15.42], [-3.71, 0.66, 17.43], [-1.23, 3.56, 7.37], [0.0, 2.85, 9.38], [-1.23, 3.56, 11.38], [0.0, 2.83, 13.34], [-1.24, 3.54, 15.37], [0.0, 2.84, 17.31], [-3.68, 0.02, 31.09], [-1.25, 0.02, 31.09], [-2.46, 2.16, 30.44], [-4.93, 2.15, 30.29], [-2.47, 0.02, 28.96], [-4.93, 0.02, 28.78], [-3.7, 2.16, 28.09], [-1.23, 2.16, 28.09], [-3.7, 0.02, 26.66], [-1.23, 0.02, 26.66], [-2.47, 2.16, 25.94], [-4.93, 2.16, 25.8], [-2.47, 0.02, 24.46], [-4.93, 0.02, 24.32], [-3.69, 2.16, 23.6], [-1.24, 2.16, 23.6], [-3.7, 0.04, 22.15], [-1.24, 0.04, 22.15], [-2.47, 2.18, 21.46], [-4.93, 2.18, 21.39], [-2.47, 0.08, 19.9], [-4.93, 0.07, 19.66], [-3.71, 2.22, 19.26], [-1.23, 2.22, 19.26]], "largest_force_eV_per_A": 0.047}, "run_times": ["structure search with the learned potential PET-MAD and D3 (48 atoms): 109 s on 16 vCPUs (AMD EPYC).", "r²SCAN+rVV10 relaxation of a slab in our DFT code, 3 runs (24 to 48 atoms): 42 to 828 s each on 16 vCPUs (Intel Xeon).", "r²SCAN+rVV10 single point of a slab in our DFT code, 3 runs (24 to 48 atoms): 49 to 490 s each on 16 vCPUs (Intel Xeon)."]}